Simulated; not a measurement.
{"formula": "Ce3IBr7", "space_group": "P3m1", "property": "one free layer's structure and bands, and the energy to peel it off the crystal", "method": {"name": "r²SCAN+rVV10", "program": "dft", "known_error": "Layers with moments or a Hubbard U are all but untested against measurement, and in our tests of r²SCAN+rVV10 on others its exfoliation energies lay within the wide scatter of measurements for three crystals and 35% under the one measurement for a fourth, and of gapless layers only graphene has been compared, whose work function it put 0.3 eV too low."}, "notes": ["The layer's values leave out spin–orbit coupling.", "The free layer keeps the order of spins that it has within the crystal, and no other was tried.", "Without a Hubbard U, r²SCAN can turn an insulating oxide or halide with moments into a metal, so the real layer may have a gap.", "With f moments and little or no gap, the free layer can settle with other f orbitals filled than the crystal has, which isn't checked directly, and which probably made an exfoliation energy about 75% too large in one test.", "The shortest contact between the crystal's layers is I–Br.", "The layer was relaxed with about 14 Å of vacuum between its images, keeping its symmetry, and wasn't tested for distortions or unstable vibrations. Its cell is converged to about 0.3% by its stress, with any steps made between relaxations in fixed cells.", "The space group and the ground state are the bulk crystal's, as are the sizes of the errors in the later notes, though their warnings about the method hold for the layer too.", "The remaining notes are on the crystal's structure and ground state.", "r²SCAN leaves the 4f electron of trivalent Ce at the Fermi level, which can make an insulator a metal. A partly filled 4f shell has several states in r²SCAN, and a calculation can end in one that is up to 0.1 eV per atom above the lowest.", "Without a U, r²SCAN+rVV10 can turn an insulating oxide or halide with moments into a metal.", "r²SCAN+rVV10 can give a metal moments that are too large, or that the real one lacks, and can choose the wrong order."], "caution": "Some of these results are doubtful; see the notes after them.", "structure": {"free_layer": {"layer_group_in_its_standard_setting": "p3m1", "cell": {"a": 8.902, "b": 8.902, "gamma": 120.0}, "columns": ["element", "x", "y", "height_Å", "moment_within_its_sphere_μB"], "atoms": [["Ce", 0.1658, 0.3317, -0.162, 1.27], ["Ce", 0.1658, 0.8342, -0.162, 1.27], ["Ce", 0.6683, 0.8342, -0.162, 1.27], ["I", 0.3333, 0.6667, 1.839, -0.01], ["Br", 0.0, 0.0, -1.839, -0.01], ["Br", 0.0188, 0.5094, -1.702, -0.01], ["Br", 0.4906, 0.5094, -1.702, -0.01], ["Br", 0.4906, 0.9812, -1.702, -0.01], ["Br", 0.3149, 0.1574, 1.396, -0.01], ["Br", 0.8425, 0.1574, 1.396, -0.01], ["Br", 0.8425, 0.6851, 1.396, -0.01]], "relaxed_in": "r²SCAN+rVV10"}, "bulk_crystal": {"cell": {"a": 8.851, "c": 6.467}, "sites": [["Ce", "3d", 0.1683, 0.8317, 0], ["I", "1a", 0, 0, 0.3013], ["Br", "1b", "1/3", "2/3", 0.739], ["Br", "3d", 0.4898, 0.5102, 0.2495], ["Br", "3d", 0.8375, 0.1625, 0.7676]], "relaxed_in": "r²SCAN+rVV10", "starting_structure": "a calculated one from the Alexandria database"}}, "values": {"exfoliation_energy_meV_per_Å2": 8.7, "exfoliation_energy_meV_per_atom": 54, "layer_band_gap_eV": 0.0, "layer_gap_of_one_spin_eV": 4.46, "layer_work_function_eV": 3.9, "layer_magnetic_order": "ferromagnetic", "layer_net_moment_μB_per_formula_unit": 4.0, "layer_thickness_between_outermost_nuclei_Å": 3.68, "layer_strain_when_freed_percent": 0.6, "layer_spacing_in_the_crystal_Å": 6.47, "shortest_contact_between_layers_Å": 3.91}, "ground_state": {"method": "r²SCAN+rVV10", "program": "dft", "energy_above_hull_meV_per_atom": 104, "magnetic_order": "ferromagnetic", "kind_of_order_is_decided_in_this_method": false}, "notes_on_the_results": {"notes": ["Those differ slightly, which adds to the error of any difference between the runs, and can by itself fail a check.", "The search for a better stacking stopped, since the crystal's electrons seem to fall to a lower state as soon as the layers slide. In the DFT code a slip of only 0.12 Å ended 8.7 meV per atom lower than the forces and stresses account for, so the crystal's own energy and bands may be those of a higher state. The exfoliation energy and the free layer's values may share that fault.", "The layer's bands touch or nearly do, so in this method any gap is under 0.05 eV.", "Those are one spin's bands, and the other spin has a gap.", "The remaining notes are on the crystal's structure and ground state.", "The magnetic order is undecided, since the runs disagree on how the lowest states rank.", "The magnetic order is in doubt, since the runs that ranked the orders may have filled the orbitals differently.", "The ground state's Fermi level lies less than 0.1 eV above a gap of about 0.4 eV, with 1 electron between them for every 11 atoms.", "Spin–orbit coupling takes the ground state's density of states at the Fermi level from 1.02 to 0.73 per eV per atom. So large a change may come from a sharp peak, and is then unreliable."]}, "run_times": {"this_property": ["r²SCAN+rVV10 single point, 3 runs (11 atoms, spin-polarised): from 2.3 min (49 k-points, cell with vacuum) to 6.2 min (539 k-points) on 16 vCPUs (Intel Xeon), summing to 11 min.", "r²SCAN+rVV10 relaxation in a fixed cell, 3 runs (11 atoms, 49 k-points, spin-polarised, cell with vacuum): from 3.6 min to 5.8 min (both of those: 4 steps) on 16 vCPUs (Intel Xeon), summing to 14 min.", "r²SCAN+rVV10 single point (11 atoms, 539 k-points, spin-polarised): 6.0 min on 16 vCPUs (Intel Xeon).", "r²SCAN+rVV10 single point with band energies, 2 runs (11 atoms, 49 k-points, spin-polarised, cell with vacuum): 3.9 min (bands at 48 k-points) and 6.3 min (bands at 53 k-points) on 16 vCPUs (Intel Xeon).", "Together these used 11 vCPU-hours."]}}